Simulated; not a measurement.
{"formula": "W2MoSe4S2", "space_group": "P3m1", "property": "spin–orbit splittings at the band edges", "method": {"name": "r²SCAN with spin–orbit coupling", "program": "The DFT code for the states' shares on the atoms", "known_error": "In our tests on 11 semiconductors with no atom heavier than tellurium, r²SCAN's split-off energies were typically 5% under the measured ones (in Carrier and Wei, arXiv:cond-mat/0403409), while its gaps are usually too narrow, and its spin splittings have had only one test against measurement (Sakano et al., arXiv:1205.3005)."}, "notes": ["The bands, and so the gap, were made self-consistent with spin–orbit coupling, with no atom moved.", "The remaining notes are on the crystal's structure and ground state.", "With spin–orbit coupling a gap in r²SCAN+rVV10 is usually too narrow, so it needn't be nearer the real one than the gap without."], "caution": "The crystal's structure or ground state is in some doubt; see the notes after the results.", "structure": {"cell": {"a": 3.254, "c": 19.983}, "sites": [["W", "1a", 0, 0, 0], ["W", "1a", 0, 0, 0.3498], ["Mo", "1b", "1/3", "2/3", 0.6695], ["Se", "1a", 0, 0, 0.5856], ["Se", "1a", 0, 0, 0.7533], ["Se", "1b", "1/3", "2/3", 0.0842], ["Se", "1b", "1/3", "2/3", 0.9158], ["S", "1b", "1/3", "2/3", 0.273], ["S", "1b", "1/3", "2/3", 0.4266]], "relaxed_in": "r²SCAN+rVV10", "starting_structure": "a calculated one from the Alexandria database"}, "values": {"r²SCAN_gap_without_the_coupling_eV": 0.8, "r²SCAN_gap_with_the_coupling_eV": 0.61, "valence_top_at": "H", "conduction_bottom_at": "H", "valence_spin_splitting_meV": 480, "conduction_spin_splitting_meV": 18}, "ground_state": {"method": "r²SCAN+rVV10", "program": "dft", "energy_above_hull_meV_per_atom": 21, "magnetic_order": "none"}, "notes_on_the_results": {"notes": ["Without the coupling, neither edge is a threefold level that lies clear of the other bands, so no split-off energy is given.", "Spins at the valence edge: the band's two branches lie 480 meV apart, with their spins along [0 0 1]. The second branch is taken as the nearest level with an opposed spin that has over half in common with the edge (here 88%). That is the sum, over the atoms, of the smaller of the two states' shares on each, from a further run that projected them on atomic orbitals. A nearer level with an opposed spin lies 334 meV lower than the edge, but has only 14% in common with it by their shares on the atoms, and so is taken as another band's. The splitting includes any repulsion from that band. The edge is a valley away from the k-points at which time reversal makes them meet, so it has no linear coefficient.", "Spins at the conduction edge: the band's two branches lie 18 meV apart, with their spins along [0 0 1]. The edge is a valley away from the k-points at which time reversal makes them meet, so it has no linear coefficient.", "The remaining notes are on the crystal's structure and ground state.", "At its size, the gap in r²SCAN+rVV10 is typically 20 to 40% too narrow, by our tests, and can be under half the real one."]}, "run_times": {"this_property": ["r²SCAN single point, 2 runs (9 atoms): 11 s (98 k-points) and 28 s (288 k-points) on 4 vCPUs (AMD EPYC).", "r²SCAN single point with band energies, 2 runs (9 atoms, 144 k-points): 24 s (bands at 105 k-points) and 28 s (bands at 42 k-points) on 4 vCPUs (AMD EPYC).", "r²SCAN+SOC single point with band energies (9 atoms, 144 k-points, with a search for the band edges over many further k-points): 42 s on 16 vCPUs (AMD EPYC).", "r²SCAN+SOC single point with band energies (9 atoms, 144 k-points, bands at 3 k-points): 2.0 min on 4 vCPUs (Intel Xeon).", "Together these used 25 vCPU-minutes."]}}